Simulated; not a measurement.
{"material": "Cmcm ZrGe₂(021) on P6₃/mmc C(0001)", "family": "joints between two conductors", "design": {"substrate": "C P6_3/mmc", "film": "ZrGe2", "fit": 1}, "method": "One abrupt interface between two stoichiometric slabs in vacuum, at 0 K, with the film strained to the substrate. Indices are on the axes of each space group's standard setting. Each crystal was relaxed beforehand in r²SCAN+rVV10 in VASP. The learned potential PET-MAD ranked its faces and endings, and with D3 chose the arrangement, and but for magnetic metals and some other magnets set the film's thinning and inner displacements and each slab's far face, which DFT holds as they are. r²SCAN+rVV10 in our DFT code (PAW, 480 eV, dipole correction) relaxed up to 6 Å on each side of the interface, and the same atoms of each slab alone, for up to three pairs of endings. The values are those of the pair with the highest work of separation less the cost of its two cuts, which is the potential's less what the bare slabs gain in DFT.", "check_against_measurements": {"summary": "The works were compared with published values for 30 pairs. The 6 pairs of solid elements, whose values rest on estimated surface energies, were 0.27 J/m² off (root mean square), but the 24 of a metal on a carbide, nitride or boride, mostly measured as liquid drops and then raised by 28% (the median by which the solid metals' calculated surface energies exceed their liquids' measured surface tensions), were 1.3 J/m² too high on average, and their differences hardly beat predicting none (1.15 against 1.26 J/m²). The work functions of 41 faces, nearly all of elements, were 0.31 eV off, and 0.11 eV too low on average. Works between other compounds, and the distance, are unchecked. About a fifth of the library was added after this comparison: most of its magnets, ordered alloys and semimetals, every crystal of over 24 atoms, and those with Pr, Nd or a noble gas.", "properties": {"work of separation": {"bar": "missed, with an error in a change of 1.18 J/m², against a bar of 0.45 and 1.44 for predicting no change", "least_change_taken_as_resolved": "1.45 J/m²"}, "contact potential": {"bar": "missed, with an error in a change of 0.41 eV, against a bar of 0.30 and 0.82 for predicting no change", "least_change_taken_as_resolved": "0.45 eV"}}}, "warnings": ["Nothing tests how far the two crystals would react in time, or whether this interface could be grown. Other faces, endings or oxygen contents can give very different values."], "caution": "Some of these results are doubtful; see the notes after them.", "substrate": {"formula": "C", "space_group": "P6_3/mmc", "lattice_lengths_A": [2.456, 2.456, 6.64], "face": "(0001)", "cells_in_the_ending": 1, "outer_planes_before_relaxing": "C₂, C₂ at 3.3 Å", "bare_work_function_eV": 4.28}, "film": {"formula": "ZrGe2", "space_group": "Cmcm", "lattice_lengths_A": [3.81, 15.131, 3.762], "face": "(021)", "cells_in_the_ending": 1, "outer_planes_before_relaxing": "Ge, Ge at 0.4 Å, Zr₂ at 1.2 Å, Ge at 2.1 Å", "on_the_relaxed_bare_face": "each element's outermost atom lies at a depth of 0.0 Å for Ge and 1.1 Å for Zr", "note": "The lattice lengths are the unstrained crystal's, and the bare levels the strained film's.", "bare_work_function_eV": 4.7}, "fit": "3 cells of ZrGe₂(021) on 18 of C(0001), with [11-2] along [01-10], in 94.0 Å² and 216 atoms; the film is strained by +0.3% and −2.9% in the plane and +1.1% along its normal", "values": {"work_of_separation_J_per_m2": 0.34, "shortest_distance_across_A": 3.29, "contact_potential_eV": 0.42}, "standard_errors": {"contact_potential_eV": 0.21}, "definitions": {"work_of_separation_J_per_m2": "The energy to part the interface into two relaxed slabs, with the film still strained.", "shortest_distance_across_A": "The shortest distance between an atom of the substrate and one of the film.", "contact_potential_eV": "The film's work function less the substrate's, on the bare faces that join.", "standard_errors": "Rough allowances for tied endings, a field in a slab, charge in r²SCAN's bands or a semimetal's gap on the k-mesh. They aren't statistical, and leave out the method's own error."}, "search": ["the learned potential PET-MAD, with D3's dispersion, relaxed 32 placings, and has a work of separation of 0.34 J/m² for this one", "C ends, before relaxing and in one cell of its face, in C₂, C₂ at 3.3 Å", "ZrGe₂ ends, before relaxing and in one cell of its face, in Ge, Ge at 0.4 Å, Zr₂ at 1.2 Å, Ge at 2.1 Å"], "other_endings": [], "bonding": "shortest distance across 3.29 Å (Ge–C, the film's atom first); contacts within 1.17 times their covalent radii and 0.7 Å of both atoms' shortest: none", "structure": {"cell_A": [[-7.368, -4.254, 0.0], [3.684, -10.635, 0.0], [0.0, 0.0, 40.32]], "symbols": "C C C C C C C C C C C C C C C C C C C C C C C C C C C C C C C C C C C C C C C C C C C C C C C C C C C C C C C C C C C C C C C C C C C C C C C C C C C C C C C C C C C C C C C C C C C C C C C C C C C C C C C C C C C C C C C C C C C C C C C C C C C C C C C C C C C C C C C C C C C C C C C C Ge Ge Zr Zr Ge Ge Ge Ge Zr Zr Ge Ge Ge Ge Zr Zr Ge Ge Ge Ge Zr Zr Ge Ge Ge Ge Zr Zr Ge Ge Ge Ge Zr Zr Ge Ge Ge Ge Zr Zr Ge Ge Ge Ge Zr Zr Ge Ge Ge Ge Zr Zr Ge Ge Ge Ge Zr Zr Ge Ge Ge Ge Zr Zr Ge Ge Ge Ge Zr Zr Ge Ge", "substrate_atoms": 144, "positions_from_the_learned_potential_A": [[-2.48, -12.77, 7.04], [-2.48, -11.35, 7.04], [-2.46, -12.76, 10.55], [-1.23, -12.06, 10.55], [-2.43, -12.79, 14.03], [-2.43, -11.37, 14.03], [-2.42, -12.81, 17.42], [-1.19, -12.11, 17.4], [-3.7, -10.64, 7.04], [-3.7, -9.22, 7.04], [-3.69, -10.64, 10.55], [-2.46, -9.93, 10.55], [-3.66, -10.66, 14.04], [-3.66, -9.24, 14.04], [-3.65, -10.68, 17.43], [-2.42, -9.97, 17.41], [-4.93, -8.51, 7.04], [-4.93, -7.09, 7.04], [-4.92, -8.51, 10.55], [-3.69, -7.8, 10.55], [-4.88, -8.54, 14.04], [-4.88, -7.12, 14.04], [-4.88, -8.56, 17.43], [-3.66, -7.85, 17.4], [-6.16, -6.39, 7.04], [-6.16, -4.97, 7.04], [-6.15, -6.38, 10.55], [-4.92, -5.67, 10.55], [-6.11, -6.41, 14.03], [-6.11, -4.99, 14.04], [-6.1, -6.43, 17.42], [-4.88, -5.72, 17.4], [-1.25, -10.64, 7.04], [-1.25, -9.22, 7.04], [-1.23, -10.64, 10.55], [-0.01, -9.93, 10.55], [-1.2, -10.66, 14.03], [-1.2, -9.24, 14.03], [-1.2, -10.69, 17.4], [0.04, -9.98, 17.4], [-2.48, -8.51, 7.04], [-2.48, -7.09, 7.04], [-2.46, -8.51, 10.55], [-1.23, -7.8, 10.55], [-2.43, -8.53, 14.04], [-2.43, -7.12, 14.04], [-2.43, -8.55, 17.41], [-1.19, -7.85, 17.41], [-3.7, -6.39, 7.04], [-3.7, -4.97, 7.04], [-3.69, -6.38, 10.55], [-2.46, -5.67, 10.55], [-3.66, -6.41, 14.04], [-3.66, -4.99, 14.04], [-3.65, -6.43, 17.4], [-2.42, -5.73, 17.41], [-4.93, -4.26, 7.04], [-1.25, -13.48, 7.04], [-4.92, -4.26, 10.55], [-3.69, -3.55, 10.55], [-4.89, -4.28, 14.04], [-4.88, -2.86, 14.04], [-4.88, -4.3, 17.4], [-3.65, -3.6, 17.39], [1.21, -10.64, 7.04], [1.21, -9.22, 7.04], [1.22, -10.64, 10.55], [2.45, -9.93, 10.55], [1.25, -10.66, 14.04], [1.26, -9.24, 14.04], [1.26, -10.68, 17.41], [2.49, -9.98, 17.42], [-0.02, -8.51, 7.04], [-0.02, -7.09, 7.04], [-0.01, -8.51, 10.55], [1.22, -7.8, 10.55], [0.03, -8.53, 14.04], [0.02, -7.12, 14.04], [0.04, -8.56, 17.41], [1.26, -7.85, 17.43], [-1.25, -6.39, 7.04], [-1.25, -4.97, 7.04], [-1.23, -6.38, 10.55], [-0.01, -5.67, 10.55], [-1.2, -6.41, 14.04], [-1.2, -4.99, 14.04], [-1.19, -6.43, 17.42], [0.04, -5.73, 17.44], [-2.48, -4.26, 7.04], [-2.48, -2.84, 7.04], [-2.46, -4.26, 10.55], [-1.23, -3.55, 10.55], [-2.43, -4.28, 14.03], [-2.43, -2.86, 14.03], [-2.42, -4.31, 17.41], [-1.2, -3.6, 17.43], [-0.02, -12.77, 7.04], [-0.02, -11.35, 7.04], [-0.01, -12.76, 10.55], [1.22, -12.06, 10.55], [-3.66, -2.15, 14.04], [0.02, -11.37, 14.04], [-3.65, -2.18, 17.4], [-2.42, -1.46, 17.4], [2.44, -8.51, 7.04], [2.44, -7.09, 7.04], [2.45, -8.51, 10.55], [-3.69, -12.06, 10.55], [2.48, -8.53, 14.04], [-4.89, -11.37, 14.04], [2.49, -8.56, 17.43], [-3.65, -12.1, 17.43], [1.21, -6.39, 7.04], [1.21, -4.97, 7.04], [1.22, -6.38, 10.55], [-4.92, -9.93, 10.55], [1.25, -6.41, 14.04], [1.25, -4.99, 14.04], [1.26, -6.43, 17.44], [-4.88, -9.98, 17.44], [-0.02, -4.26, 7.04], [-0.02, -2.84, 7.04], [-0.01, -4.26, 10.55], [1.22, -3.55, 10.55], [0.03, -4.28, 14.04], [0.03, -2.86, 14.04], [0.03, -4.31, 17.45], [-6.11, -7.85, 17.44], [-1.25, -2.13, 7.04], [2.44, -11.35, 7.04], [-1.23, -2.13, 10.55], [-0.01, -1.42, 10.55], [-1.2, -2.15, 14.04], [-1.2, -0.73, 14.03], [-1.2, -2.18, 17.43], [0.03, -1.47, 17.43], [3.66, -10.64, 7.04], [-3.7, -13.48, 7.04], [3.68, -10.64, 10.55], [-2.46, -14.18, 10.55], [-7.34, -4.28, 14.04], [-3.66, -13.5, 14.04], [-7.33, -4.3, 17.43], [-6.11, -3.6, 17.42], [-6.1, -5.99, 33.28], [-2.45, -2.82, 32.98], [-5.01, -3.67, 32.14], [2.64, -11.12, 31.96], [-0.04, -11.91, 31.36], [-5.88, -5.92, 30.79], [-0.81, -2.36, 29.97], [-3.97, -3.34, 29.51], [-6.6, -4.17, 28.76], [0.95, -11.64, 28.51], [-4.14, -5.36, 27.81], [-0.02, -2.14, 27.43], [-2.3, -2.83, 26.51], [-5.54, -3.85, 26.12], [2.88, -11.05, 25.42], [-3.08, -5.04, 25.16], [-5.71, -5.87, 24.42], [-1.5, -2.61, 23.96], [-3.81, -3.3, 23.15], [-7.19, -4.4, 22.55], [1.19, -11.57, 21.99], [-4.66, -5.55, 21.82], [0.13, -2.15, 20.93], [-3.57, -3.23, 20.66], [-3.65, -13.08, 33.28], [0.01, -9.91, 32.98], [-2.55, -10.76, 32.14], [1.41, -7.57, 31.96], [-1.27, -8.37, 31.36], [-3.42, -13.01, 30.79], [1.64, -9.45, 29.97], [-1.51, -10.43, 29.51], [-4.14, -11.26, 28.76], [-0.28, -8.09, 28.51], [-1.68, -12.45, 27.81], [2.44, -9.23, 27.43], [0.16, -9.92, 26.51], [-3.09, -10.94, 26.12], [1.65, -7.51, 25.42], [-0.62, -12.13, 25.17], [-3.25, -12.96, 24.42], [0.95, -9.7, 23.97], [-1.35, -10.39, 23.15], [-4.74, -11.49, 22.55], [-0.04, -8.03, 21.99], [-2.2, -12.64, 21.81], [2.58, -9.24, 20.94], [-1.11, -10.32, 20.67], [-4.87, -9.54, 33.28], [-1.22, -6.36, 32.98], [-3.78, -7.21, 32.14], [0.18, -4.03, 31.96], [-2.5, -4.82, 31.36], [-4.65, -9.47, 30.79], [0.41, -5.9, 29.97], [-2.74, -6.89, 29.51], [-5.37, -7.72, 28.76], [-1.51, -4.55, 28.51], [-2.91, -8.91, 27.81], [1.21, -5.69, 27.43], [-1.07, -6.37, 26.51], [-4.31, -7.4, 26.12], [0.43, -3.96, 25.42], [-1.85, -8.59, 25.16], [-4.48, -9.42, 24.42], [-0.28, -6.15, 23.96], [-2.58, -6.85, 23.15], [-5.96, -7.94, 22.55], [-1.27, -4.48, 21.98], [-3.43, -9.1, 21.82], [1.35, -5.69, 20.94], [-2.34, -6.78, 20.67]], "relaxed_positions_A": [[-2.48, -12.77, 7.04], [-2.48, -11.35, 7.04], [-2.46, -12.76, 10.55], [-1.23, -12.06, 10.55], [-2.53, -12.82, 13.91], [-2.53, -11.4, 13.91], [-2.39, -12.78, 17.31], [-1.16, -12.07, 17.3], [-3.7, -10.64, 7.04], [-3.7, -9.22, 7.04], [-3.69, -10.64, 10.55], [-2.46, -9.93, 10.55], [-3.76, -10.69, 13.91], [-3.76, -9.27, 13.91], [-3.62, -10.66, 17.3], [-2.39, -9.95, 17.29], [-4.93, -8.51, 7.04], [-4.93, -7.09, 7.04], [-4.92, -8.51, 10.55], [-3.69, -7.8, 10.55], [-4.98, -8.56, 13.91], [-4.99, -7.15, 13.91], [-4.84, -8.53, 17.3], [-3.62, -7.82, 17.29], [-6.16, -6.39, 7.04], [-6.16, -4.97, 7.04], [-6.15, -6.38, 10.55], [-4.92, -5.67, 10.55], [-6.21, -6.44, 13.91], [-6.22, -5.02, 13.91], [-6.07, -6.4, 17.31], [-4.84, -5.69, 17.3], [-1.25, -10.64, 7.04], [-1.25, -9.22, 7.04], [-1.23, -10.64, 10.55], [-0.01, -9.93, 10.55], [-1.3, -10.69, 13.91], [-1.3, -9.27, 13.91], [-1.16, -10.65, 17.3], [0.07, -9.94, 17.3], [-2.48, -8.51, 7.04], [-2.48, -7.09, 7.04], [-2.46, -8.51, 10.55], [-1.23, -7.8, 10.55], [-2.53, -8.56, 13.91], [-2.53, -7.15, 13.91], [-2.39, -8.53, 17.29], [-1.16, -7.82, 17.29], [-3.7, -6.39, 7.04], [-3.7, -4.97, 7.04], [-3.69, -6.38, 10.55], [-2.46, -5.67, 10.55], [-3.76, -6.44, 13.91], [-3.76, -5.02, 13.91], [-3.62, -6.4, 17.29], [-2.39, -5.69, 17.29], [-4.93, -4.26, 7.04], [-1.25, -13.48, 7.04], [-4.92, -4.26, 10.55], [-3.69, -3.55, 10.55], [-4.99, -4.31, 13.91], [-4.98, -2.89, 13.91], [-4.85, -4.27, 17.3], [-3.62, -3.57, 17.3], [1.21, -10.64, 7.04], [1.21, -9.22, 7.04], [1.22, -10.64, 10.55], [2.45, -9.93, 10.55], [1.15, -10.69, 13.91], [1.16, -9.27, 13.91], [1.3, -10.65, 17.31], [2.53, -9.95, 17.31], [-0.02, -8.51, 7.04], [-0.02, -7.09, 7.04], [-0.01, -8.51, 10.55], [1.22, -7.8, 10.55], [-0.07, -8.56, 13.91], [-0.07, -7.15, 13.91], [0.07, -8.53, 17.3], [1.3, -7.82, 17.3], [-1.25, -6.39, 7.04], [-1.25, -4.97, 7.04], [-1.23, -6.38, 10.55], [-0.01, -5.67, 10.55], [-1.3, -6.44, 13.91], [-1.3, -5.02, 13.91], [-1.16, -6.4, 17.29], [0.07, -5.69, 17.3], [-2.48, -4.26, 7.04], [-2.48, -2.84, 7.04], [-2.46, -4.26, 10.55], [-1.23, -3.55, 10.55], [-2.53, -4.31, 13.91], [-2.53, -2.89, 13.91], [-2.39, -4.27, 17.3], [-1.16, -3.57, 17.31], [-0.02, -12.77, 7.04], [-0.02, -11.35, 7.04], [-0.01, -12.76, 10.55], [1.22, -12.06, 10.55], [-3.76, -2.18, 13.91], [-0.07, -11.4, 13.91], [-3.62, -2.15, 17.3], [-2.39, -1.44, 17.31], [2.44, -8.51, 7.04], [2.44, -7.09, 7.04], [2.45, -8.51, 10.55], [-3.69, -12.06, 10.55], [2.38, -8.56, 13.91], [-4.99, -11.4, 13.91], [2.52, -8.53, 17.31], [-3.62, -12.08, 17.31], [1.21, -6.39, 7.04], [1.21, -4.97, 7.04], [1.22, -6.38, 10.55], [-4.92, -9.93, 10.55], [1.15, -6.44, 13.91], [1.16, -5.02, 13.91], [1.3, -6.4, 17.3], [-4.84, -9.95, 17.3], [-0.02, -4.26, 7.04], [-0.02, -2.84, 7.04], [-0.01, -4.26, 10.55], [1.22, -3.55, 10.55], [-0.07, -4.31, 13.91], [-0.07, -2.89, 13.91], [0.07, -4.27, 17.31], [-6.07, -7.82, 17.31], [-1.25, -2.13, 7.04], [2.44, -11.35, 7.04], [-1.23, -2.13, 10.55], [-0.01, -1.42, 10.55], [-1.3, -2.18, 13.91], [-1.3, -0.76, 13.91], [-1.16, -2.15, 17.31], [0.06, -1.44, 17.31], [3.66, -10.64, 7.04], [-3.7, -13.48, 7.04], [3.68, -10.64, 10.55], [-2.46, -14.18, 10.55], [-7.44, -4.31, 13.91], [-3.75, -13.52, 13.91], [-7.3, -4.28, 17.31], [-6.08, -3.56, 17.31], [-6.11, -5.99, 33.17], [-2.46, -2.82, 32.87], [-5.02, -3.67, 32.03], [2.63, -11.12, 31.85], [-0.05, -11.92, 31.25], [-5.89, -5.93, 30.69], [-0.83, -2.36, 29.87], [-3.98, -3.35, 29.41], [-6.61, -4.18, 28.65], [0.94, -11.64, 28.4], [-4.15, -5.37, 27.71], [-0.03, -2.14, 27.32], [-2.31, -2.83, 26.4], [-5.55, -3.86, 26.01], [2.87, -11.06, 25.32], [-3.09, -5.05, 25.04], [-5.73, -5.86, 24.31], [-1.52, -2.62, 23.85], [-3.8, -3.3, 23.02], [-7.19, -4.4, 22.47], [1.18, -11.59, 21.87], [-4.68, -5.54, 21.7], [0.12, -2.13, 20.83], [-3.57, -3.23, 20.57], [-3.66, -13.08, 33.17], [-0.0, -9.91, 32.87], [-2.56, -10.76, 32.03], [1.4, -7.58, 31.85], [-1.28, -8.37, 31.25], [-3.43, -13.02, 30.69], [1.63, -9.45, 29.87], [-1.52, -10.44, 29.41], [-4.15, -11.27, 28.65], [-0.29, -8.1, 28.4], [-1.7, -12.46, 27.71], [2.43, -9.23, 27.32], [0.15, -9.92, 26.4], [-3.1, -10.95, 26.01], [1.64, -7.52, 25.32], [-0.64, -12.13, 25.04], [-3.27, -12.95, 24.31], [0.93, -9.71, 23.85], [-1.34, -10.39, 23.02], [-4.73, -11.49, 22.46], [-0.05, -8.04, 21.87], [-2.22, -12.64, 21.7], [2.58, -9.22, 20.83], [-1.12, -10.32, 20.57], [-4.89, -9.54, 33.17], [-1.23, -6.37, 32.87], [-3.79, -7.22, 32.03], [0.17, -4.03, 31.85], [-2.51, -4.83, 31.25], [-4.66, -9.47, 30.69], [0.4, -5.91, 29.87], [-2.75, -6.89, 29.41], [-5.38, -7.72, 28.65], [-1.52, -4.55, 28.4], [-2.92, -8.91, 27.71], [1.2, -5.69, 27.32], [-1.08, -6.38, 26.4], [-4.33, -7.4, 26.01], [0.41, -3.97, 25.32], [-1.86, -8.59, 25.04], [-4.5, -9.41, 24.31], [-0.29, -6.16, 23.85], [-2.57, -6.85, 23.02], [-5.96, -7.94, 22.47], [-1.28, -4.5, 21.88], [-3.45, -9.09, 21.7], [1.35, -5.67, 20.83], [-2.34, -6.77, 20.57]], "largest_force_eV_per_A": 0.158}, "notes_on_the_results": {"warnings": ["C has few states at its Fermi level, which its faces, strain or doping can therefore move, and it's calculated without spin–orbit coupling. On this k-mesh its slab shows a gap of 0.41 eV, within which that level is unsure, and the standard errors allow half of it."]}, "run_times": ["structure search with the learned potential PET-MAD and D3 (216 atoms): 1,534 s on 16 vCPUs (AMD EPYC).", "r²SCAN+rVV10 relaxation of a slab in our DFT code, 3 runs (72 to 216 atoms): 57 to 813 s each on 16 vCPUs (AMD EPYC).", "r²SCAN+rVV10 single point of a slab in our DFT code (216 atoms): 349 s on 60 vCPUs (AMD EPYC).", "r²SCAN+rVV10 single point of a slab in our DFT code, 2 runs (72 to 144 atoms): 117 to 243 s each on 16 vCPUs (AMD EPYC)."]}